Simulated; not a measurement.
{"formula": "Sr2Pt7In12", "space_group": "P-6", "property": "electric field gradients and quadrupole couplings", "method": {"name": "r²SCAN", "program": "dft", "known_error": "These runs use's own PAW data, which differ from the ground state's."}, "notes": ["The gradients are for atoms at rest. Vzz is the tensor's principal value of largest size. A coupling is the size of eQVzz/h, for the isotope's tabulated quadrupole moment Q (Stone, IAEA, INDC(NDS)-0833, 2021). A site's number counts its element's sites in the structure's order.", "Spin–orbit coupling is left out, which can move the gradients at and beside Pt and In. In our tests it moved some heavy elements' by next to nothing, and Bi's in Bi₂Se₃ by over half."], "caution": "Some of these results are doubtful; see the notes after them.", "structure": {"cell": {"a": 11.017, "c": 4.333}, "sites": [["Sr", "1a", 0, 0, 0], ["Sr", "1d", "1/3", "2/3", 0.5], ["Pt", "1e", "2/3", "1/3", 0], ["Pt", "3j", 0.0501, 0.4506, 0], ["Pt", "3k", 0.252, 0.2287, 0.5], ["In", "3j", 0.1262, 0.7275, 0], ["In", "3j", 0.3807, 0.1874, 0], ["In", "3k", 0.0356, 0.2783, 0.5], ["In", "3k", 0.5396, 0.4247, 0.5]], "relaxed_in": "r²SCAN", "starting_structure": "a calculated one from the Alexandria database"}, "values": {"sites": {"Sr1": {"Vzz_1e21_V_per_m2": -3.54, "asymmetry": 0.0, "isotope": "87Sr", "quadrupole_coupling_size_MHz": 26.1, "highest_NQR_line_MHz": 4.35}, "Sr2": {"Vzz_1e21_V_per_m2": -3.42, "asymmetry": 0.0, "isotope": "87Sr", "quadrupole_coupling_size_MHz": 25.2, "highest_NQR_line_MHz": 4.2}, "Pt1": {"Vzz_1e21_V_per_m2": -3.28, "asymmetry": 0.0, "Vzz_axis": "along c"}, "Pt2": {"Vzz_1e21_V_per_m2": -12.1, "asymmetry": 0.99}, "Pt3": {"Vzz_1e21_V_per_m2": 12.6, "asymmetry": 0.82, "Vzz_axis": "at right angles to c"}, "In1": {"Vzz_1e21_V_per_m2": -5.22, "asymmetry": 0.29, "isotope": "115In", "quadrupole_coupling_size_MHz": 97.5, "highest_NQR_line_MHz": 16.1}, "In2": {"Vzz_1e21_V_per_m2": -7.33, "asymmetry": 1.0, "isotope": "115In", "quadrupole_coupling_size_MHz": 137, "highest_NQR_line_MHz": 20.8}, "In3": {"Vzz_1e21_V_per_m2": -6.68, "asymmetry": 0.38, "isotope": "115In", "quadrupole_coupling_size_MHz": 125, "highest_NQR_line_MHz": 20.5}, "In4": {"Vzz_1e21_V_per_m2": 5.64, "asymmetry": 0.38, "isotope": "115In", "quadrupole_coupling_size_MHz": 105, "highest_NQR_line_MHz": 17.4}}}, "ground_state": {"method": "r²SCAN", "program": "dft", "energy_above_hull_meV_per_atom": 31, "magnetic_order": "none"}, "notes_on_the_results": {"notes": ["At Pt1, a coarser mesh of k-points changes the gradient by 16%.", "By Löwdin's projections in the DFT code, Pt1's d orbitals hold 9.08 electrons, and dxy + dx²−y² − (dxz + dyz)/2 − dz² is −0.07, with z along the axis of Vzz; Pt2's d orbitals hold 9.12 electrons, and dxy + dx²−y² − (dxz + dyz)/2 − dz² is +0.03, with z along the axis of Vzz; Pt3's d orbitals hold 9.12 electrons, and dxy + dx²−y² − (dxz + dyz)/2 − dz² is −0.07, with z along the axis of Vzz. These counts move charge from anions to cations, so they compare only between sites with like neighbours, and to about 0.03 electron. A positive imbalance makes Vzz more positive, but uneven p orbitals, which aren't counted, often outweigh it.", "The gradient at Pt1, Pt2 and Pt3 is what is left of large parts that cancel.", "At Sr1, Sr2, In1, In2, In3 and In4, a coarser mesh of k-points may change the gradient by up to a quarter, or by 0.04 × 10²¹ V/m² where it is small.", "We haven't compared a gradient at Pt1, Pt2 and Pt3 with measurement, so the known error doesn't cover it.", "Where the asymmetry is near 1, Vzz's sign and axis say little."]}, "run_times": {"this_property": ["r²SCAN single point with electric field gradients (21 atoms, 540 k-points): 5.0 min on 4 vCPUs (Intel Xeon).", "r²SCAN single point with electric field gradients on a coarser k-mesh as a check (21 atoms, 300 k-points): 3.9 min on 4 vCPUs (Intel Xeon).", "r²SCAN single point (21 atoms, 300 k-points): 35 s on 16 vCPUs (AMD EPYC).", "Together these used 45 vCPU-minutes."]}}